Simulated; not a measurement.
{"formula": "BiSbTe3", "space_group": "P2/m", "property": "a dopant's or impurity's charge states, levels and formation energy", "of": {"defect": "Mo on Bi's site"}, "series": ["Guests on Bi's site in BiSbTe3 (P2/m)", "Mo on Bi's site in different crystals"], "results": {"r²SCAN+rVV10": {"method": {"name": "r²SCAN+rVV10 supercell at one k-point, searched from several starting structures in PBEsol, corrected for its size, and set against HSE06's band edges, with the energies of the states that are stable or nearly so from a larger supercell of 100 atoms at four k-points", "program": "VASP 6.6.1 for the supercells and the alignment of the band edges, and our DFT code for the host's permittivities, gap in HSE06 and competing phases, with our own scripts for the search, the relaxations and the size correction", "known_error": "As it's run here, against 33 measured levels of 4d and 5d metals on a site (21 in Si or Ge), this method was 0.18 eV off on average, or 14% of the gap (35% at worst), and mostly too high, where guessing mid-gap is 26% off. Any that it didn't find in the gap (5) count as at its edge. That passed our mark. For impurities of all sorts it missed our pass mark in Ge, since it lacked over a fifth of the levels and it often mistook the change from one guest to another: 29 levels were 24% of the gap off on average, and mostly too high. The tests of the method as it's run here weren't blind: the calculation, and our rules for which values count, were refined after results on those cases had been seen, though nothing was fitted to them. Formation energies were checked only for 8 interstitial 3d metals in Si, and were 0.43 eV (16%) from measured ones on average, and mostly too low.", "formation_energies": "They are VASP's, all lowered by 0.03 eV, which is our DFT code's difference from it on single points at a charge of 0, each with its own elements. That is because VASP's PAW files here are lighter."}, "values": {"host_band_gap_in_HSE06_eV": 0.6, "stable_charges": [0], "further_charges_may_be_stable": true, "transition_levels": [], "formation_energy_with_fermi_level_at_valence_band_top_eV": {"+2": 1.23, "+1": 1.14, "0": 0.92}, "formation_energy_with_fermi_level_in_mid_gap_eV": 0.92, "growth_for_these_energies": {"favours_the_defect": "most", "chemical_potentials_from_elements_at_0_K_eV": {"Mo": -0.48, "Bi": -0.34}, "in_equilibrium_with": ["elemental Sb", "solid Sb₂Te₃ from the Materials Project", "solid Bi₂Te₃ from the Materials Project", "solid MoTe₂ from the Materials Project"]}, "unpaired_electrons": {"0": 3}}, "bader_charges": {"method": "Bader's partition of r²SCAN+rVV10's density in our DFT code, on VASP's structures and spins, in units of e. They are usually much smaller than formal charges.", "by_the_cell's_charge": {"0": {"guest": 0.91, "atom_that_it_replaces": 0.77, "nearest_neighbours": [{"element": "Te", "count": 6, "mean_charge": -0.52, "in_the_perfect_crystal": -0.5}]}}}, "second_code": {"method": "Our DFT code repeated the stable states in r²SCAN+rVV10 as single points on VASP's structures and spins, with its own PAW files and its own energies of the elements. It then searched each for a lower electronic state, with the spin free and the atoms held. The structures, the band edges, any change in a larger supercell and any hydrogen-like estimate are taken from the first calculation, so those aren't checked.", "formation_energy_from_the_elements_in_mid_gap": {"VASP_eV": 0.82, "dft_eV": 0.79, "difference_as_percent": -3.8}, "search_by_charge": {"0": "It found no state more than 0.05 eV lower."}}}, "HSE06": {"method": {"name": "HSE06 supercell at one k-point, with the atoms relaxed from where r²SCAN+rVV10 left them after a search in PBEsol, and corrected for its size, with r²SCAN+rVV10's changes of energy in a larger supercell of 100 atoms at four k-points", "program": "Our DFT code, after the semilocal runs in VASP 6.6.1, with our own scripts for the search, the relaxations and the size correction", "known_error": "As it's run here, against 33 measured levels of 4d and 5d metals on a site (21 in Si or Ge), this method was 0.12 eV off on average, or 10% of the gap (32% at worst), and mostly too high, where guessing mid-gap is 26% off. Any that it didn't find in the gap (6) count as at its edge. That passed our mark. For impurities of all sorts it missed our pass mark in Ge, since it lacked over a fifth of the levels and it often mistook the change from one guest to another: 30 levels were 24% of the gap off on average, and mostly too high. The tests of the method as it's run here weren't blind: the calculation, and our rules for which values count, were refined after results on those cases had been seen, though nothing was fitted to them."}, "values": {"host_band_gap_eV": 0.63, "stable_charges": [0], "transition_levels": []}}, "DD-RSH-CAM": {"method": {"name": "DD-RSH-CAM supercell at one k-point, with the atoms relaxed from where r²SCAN+rVV10 left them after a search in PBEsol, and corrected for its size, with r²SCAN+rVV10's changes of energy in a larger supercell of 100 atoms at four k-points", "program": "Our DFT code, after the semilocal runs in VASP 6.6.1, with our own scripts for the search, the relaxations and the size correction", "known_error": "As it's run here, against 31 measured levels of 4d and 5d metals on a site (21 in Si or Ge), this method was 0.17 eV off on average, or 13% of the gap (32% at worst), and mostly too high, where guessing mid-gap is 25% off. Any that it didn't find in the gap (6) count as at its edge. That passed our mark. It gave no value for 2 more. For impurities of all sorts it missed our pass mark in Ge, since it lacked over a fifth of the levels and it often mistook the change from one guest to another: 30 levels were 23% of the gap off on average, and mostly too high. The tests of the method as it's run here weren't blind: the calculation, and our rules for which values count, were refined after results on those cases had been seen, though nothing was fitted to them."}, "values": {"host_band_gap_eV": 0.47, "stable_charges": [0], "transition_levels": []}}}, "agreement": "The functionals r²SCAN+rVV10, HSE06 and DD-RSH-CAM agree that this defect stays neutral, with no donor or acceptor level. Further charges may be stable in r²SCAN+rVV10. These results aren't independent: the hybrids start from r²SCAN+rVV10's structures and spins, or from each other's, and try no other charge, and r²SCAN+rVV10 takes HSE06's band edges.", "formation_energy_from_the_elements_in_mid_gap": {"about": "The guest comes from its element at 0 K, and any atom that it replaces returns to its own, so no compound limits their chemical potentials. The Fermi level is in the middle of HSE06's gap, and each method has its own lowest charge there. The elements have r²SCAN's structures and magnetic orders in each method, but for weak moments and moves worth under 0.05 eV, and any change that r²SCAN found in a larger supercell is added in each. Unless it's noted otherwise, the r²SCAN and rev-vdW-DF2 values are VASP's, shifted by our DFT code's difference from it on single points in r²SCAN. The HSE06 value comes from the same code and supercells as its levels, with no dispersion forces. The rev-vdW-DF2 value comes from single points in VASP on r²SCAN's structures and spins, at each charge within 0.5 eV of the lowest in r²SCAN. HSE06's and rev-vdW-DF2's formation energies haven't been checked against measurements. HSE06's value rests on elemental Mo, and a hybrid is poorly suited to a metal with partly filled d bands.", "r²SCAN+rVV10": {"program": "VASP, shifted towards our DFT code", "charge": 0, "energy_eV": 0.79}, "HSE06": {"program": "our DFT code", "charge": 0, "energy_eV": 0.45, "by_charge_with_fermi_level_at_valence_band_top_eV": {"0": 0.45}}, "rev-vdW-DF2": {"program": "VASP, shifted towards our DFT code", "charge": 0, "energy_eV": 1.38}, "agreement": {"on_the_sign": "they agree", "spread_eV": 0.93, "spread_as_percent_of_the_mean_size": 106}}, "explaining_quantities": {"about": "These are for the first supercell, and the charges that came out stable, except those whose energy is only an estimate. Each functional relaxes from the last one's structure, and stops once it's predicted to gain under 8 meV more (16 in r²SCAN, after its first step), so distances may be a few hundredths of an Å off its own minimum, or still the last one's. One k-point can split bonds that should be equal, by as much as 6% for a soft centre in a narrow gap, and so a splitting of that size doesn't show a real distortion. A guest's move off its site may be false too. Orbitals are Kohn–Sham ones at the supercell's one k-point, which misses the band edges, and count from that functional's own valence-band top with no correction for the cell's charge, so they aren't transition levels. The nearest atoms needn't all be bonded.", "host_band_edges_on_r²SCAN+rVV10's_structure_with_the_mean_potentials_aligned": {"r²SCAN+rVV10": {"valence_band_top_eV": 0.0, "conduction_band_bottom_eV": 0.44}, "HSE06": {"valence_band_top_eV": -0.16, "conduction_band_bottom_eV": 0.44}}, "host_static_permittivity_in_r²SCAN_principal_values": [27.1, 157.0, 159.9], "r²SCAN+rVV10": {"moments_and_shares": "within VASP's atomic spheres", "nearest_atoms_of_the_replaced_atom_Å": {"Te": [3.05, 3.06, 3.09, 3.22, 3.22, 3.24]}, "by_charge": {"0": {"nearest_atoms_Å": {"Te": [2.82, 2.83, 2.84, 2.88, 2.89, 2.89]}, "guest_off_its_site_Å": 0.25, "largest_move_of_a_host_atom_Å": 0.41, "the_cell's_moment_μB": 3, "moment_on_the_guest_μB": 2.44, "highest_filled_orbital": {"eV": -0.09, "percent_on_the_guest": 18}, "lowest_empty_orbital": {"eV": 0.66, "percent_on_the_guest": 4}}}}, "HSE06": {"moments_and_shares": "Hirshfeld's and Voronoi's, in our DFT code", "nearest_atoms_of_the_replaced_atom_Å": {"Te": [3.04, 3.06, 3.08, 3.21, 3.21, 3.23]}, "by_charge": {"0": {"nearest_atoms_Å": {"Te": [2.83, 2.83, 2.83, 2.86, 2.86, 2.87]}, "guest_off_its_site_Å": 0.27, "largest_move_of_a_host_atom_Å": 0.41, "the_cell's_moment_μB": 3, "moment_on_the_guest_μB": 2.5, "highest_filled_orbital": {"eV": -0.12, "percent_on_the_guest": 7}, "lowest_empty_orbital": {"eV": 0.94, "percent_on_the_guest": 2}}}}, "DD-RSH-CAM": {"moments_and_shares": "Hirshfeld's and Voronoi's, in our DFT code", "nearest_atoms_of_the_replaced_atom_Å": {"Te": [3.05, 3.06, 3.09, 3.22, 3.22, 3.24]}, "by_charge": {"0": {"nearest_atoms_Å": {"Te": [2.83, 2.83, 2.84, 2.86, 2.87, 2.88]}, "guest_off_its_site_Å": 0.28, "largest_move_of_a_host_atom_Å": 0.42, "the_cell's_moment_μB": 3, "moment_on_the_guest_μB": 2.55, "highest_filled_orbital": {"eV": -0.17, "percent_on_the_guest": 5}, "lowest_empty_orbital": {"eV": 0.75, "percent_on_the_guest": 2}}}}}, "structure": {"host": {"relaxed_in": "r²SCAN+rVV10", "relaxed_by": "our DFT code", "cell": {"a": 7.526, "b": 4.339, "c": 10.692, "beta": 103.61}, "sites": [["Bi", "2m", 0.3967, 0, 0.1951], ["Sb", "2n", 0.1013, 0.5, 0.8084], ["Te", "1a", 0, 0, 0], ["Te", "1e", 0.5, 0.5, 0], ["Te", "2m", 0.2064, 0, 0.646], ["Te", "2n", 0.2771, 0.5, 0.3604]], "starting_structure": "an ordered model of a disordered alloy, made by putting other elements into a structure from the Materials Project or the Crystallography Open Database and relaxing it with the learned potential PET-OMat"}, "defect_in_r²SCAN+rVV10": {"supercell_vectors_Å": [[-7.526, 8.678, 0.004], [5.016, 4.339, 10.388], [2.51, 8.678, -10.393]], "the_16_nearest_atoms_from_the_guest_by_charge_Å": {"0": [["Te", 2.31, -0.01, 1.63], ["Te", -1.16, -1.94, 1.71], ["Te", -1.14, 1.94, 1.74], ["Te", 1.19, 2.03, -1.67], ["Te", 1.17, -2.03, -1.69], ["Te", -2.35, -0.01, -1.69], ["Sb", -3.69, 2.16, 0.2], ["Sb", -3.71, -2.14, 0.21], ["Bi", 0.01, -4.31, 0.24], ["Bi", -0.01, 4.33, 0.24], ["Sb", 3.75, -2.17, 0.2], ["Sb", 3.76, 2.17, 0.21], ["Sb", -1.27, 2.17, -3.78], ["Sb", -1.25, -2.18, -3.8], ["Bi", 2.53, -0.01, -3.82], ["Te", -4.9, -0.02, 1.89]]}}}, "notes": {"on all the methods": ["Charges from +3 to −3 were calculated, in a supercell of 50 atoms whose images lie 11.5 Å apart. There, at one mean-value k-point, away from Γ, VASP relaxed 59 defect structures with PBEsol, and then, with r²SCAN+rVV10, the best at each charge that the defect held. A relaxation stops, often at its first step in the second functional, once it is predicted to gain under 4 meV more in the first or 8 meV in the second (16 after its first step), and that gain is counted. One that runs out of steps may have up to 50 meV left. The size correction (after Kumagai and Oba) uses a static permittivity of 27 to 160 by axis. Across a direct gap of only 0.47 eV that permittivity may be too large, and so the correction too small. It may also be unconverged. Of the structures in PBEsol, 12 began from random distortions, at charges of +2, +1 and 0. Where PBEsol left other forms near the best there, the lowest few were relaxed in r²SCAN+rVV10 too. That stage found no clearly lower state that is counted.", "Only the nearest neighbours are listed, so longer bonds may be left out.", "Every value leaves out spin–orbit coupling, which in r²SCAN+rVV10 narrows the host's gap by 0.35 eV (78%).", "The host was relaxed with its symmetry kept. On a coarser k-mesh that both codes took, VASP's gap with the supercell's PAW files differs from our DFT code's in HSE06 by −0.069 eV (−11.4%), and in DD-RSH-CAM by −0.055 eV (−11.9%). The conduction-band bottom is set by our DFT code's gap, so depths below it from VASP's cells would change by as much against VASP's own.", "DD-RSH-CAM's share of exact exchange comes from the electronic permittivity in r²SCAN, and wasn't made self-consistent. Fitted to the screening in the random-phase approximation on r²SCAN's bands, its inverse range is 1.17 Å⁻¹.", "Spin–orbit coupling closes the host's gap in r²SCAN, or nearly does, and may invert its bands, so that gap's change may understate how far the edges move.", "The search can still miss a lower structure. In 91 settled defects of a random sample, twelve further random starting structures at each charge that they held lowered the least energy at some Fermi level by over 0.1 eV in 11, in r²SCAN's first supercell. The median of those falls was 0.4 eV (17% of the gap), and the largest 1.9 eV. Counting unstable charges too, 27 of 424 states fell by over 0.1 eV. This record's values include no such further random structures.", "To scale any error here, 0.1 eV is 17% of this crystal's gap in HSE06. The tests and other runs of ours that the methods' notes cite mostly used earlier builds of the programs."], "on r²SCAN+rVV10": ["Aligned by the mean electrostatic potential, HSE06's valence-band top lies 0.16 eV below r²SCAN+rVV10's, and its conduction-band bottom 0.01 eV above r²SCAN+rVV10's, whose gap is 0.44 eV with the supercell's settings. Unless it is said below, a deep level stays put while those edges move, so its depth changes by that edge's shift.", "With r²SCAN+rVV10, VASP also relaxed the states that are stable or nearly so in a larger supercell, of 100 atoms whose images lie 15.1 Å apart, and corrected them likewise. That changed their energies by +0.14 eV at +2, +0.19 eV at +1 and +0.04 eV at 0. In that cell they and the perfect crystal were last relaxed with four k-points in place of one, which by itself changed their energies by up to 0.03 eV, except that a state with a trapped or a widely spread carrier kept one, and takes that change from a state without it. The results include those changes, while the structures are the first cell's. Any other charge takes the change of the nearest one that was repeated. Counting from the valence-band top, the first cell alone gave no level in the gap.", "The defect is neutral at every Fermi level, with no level in the gap. No positive state was found to be stable in the gap (though the crossing (+1/0) lies only 0.21 eV inside the valence band).", "At a charge of 0, with three unpaired electrons and 84% of the atoms' spin on one Mo, it has 6 Te at 2.82 to 2.89 Å, where Bi had 6 Te at 3.06 to 3.23 Å.", "These energies put the crystal 2 meV per atom above its competing phases of other formulas, which is within the functional's error, so it is taken as level with them, which narrows the chemical potentials' range or fixes them.", "Where Mo has a partly filled d or f shell, its levels are less sure, since r²SCAN misplaces such a shell. At a charge of −1 a state with two unpaired electrons lay lowest in PBEsol, but had some of its charge in a band. So the one that was kept, with no unpaired electrons, may be an excited state, and that charge more stable than it seems. At a charge of −3 a state with two unpaired electrons lay lowest in PBEsol, but had some of its charge in a band. So the one that was kept, with no unpaired electrons, may be an excited state, and that charge more stable than it seems.", "These numbers aren't settled, and are only for information. With the Fermi level at the valence-band top, the formation energy came out at 1.58 eV at a charge of +3.", "With the Fermi level at the valence-band top, the formation energy is 3.97 eV at a charge of −3. By these runs that charge is never stable, and in a larger cell the defect may not keep it.", "No formation energy is given at a charge of −1, where the spin that lay lowest in PBEsol had some of its charge in a band, so that the one that was kept may be an excited state.", "At a charge of +2 and +1, where it isn't stable, the last carriers may be the band's own, which only so small a cell holds near the defect.", "The chemical potentials rest on energies at 0 K in r²SCAN+rVV10, by our DFT code, of the elements, the host and any competing phases, each relaxed within its symmetry and searched for lower magnetic states in small cells. Those phases were picked from lists of known and predicted crystals by earlier calculations and learned potentials' estimates, so one may have been missed. Unmeasured cells that seem to be only the host with a little of the guest weren't counted."], "on HSE06": ["Our DFT code then relaxed the perfect cell and eight of the defect's structures in HSE06, on the same lattice but without dispersion forces. The perfect cell's atoms moved by up to 0.05 Å, which gained 0.05 eV, and the defect's structures were given the same moves beforehand. The valence-band top and the gap of 0.63 eV are HSE06's by our DFT code for the crystal's own cell, whose atoms were relaxed likewise, but on a k-mesh and with its symmetry kept. That widened the gap by 0.03 eV.", "At each structure's end our DFT code searched for a lower electronic state, with the net spin free. The atoms were held in that search, so it can miss a state that is lower only once they have moved. At a charge of +3 it found a state 0.06 eV lower, with a net moment of 0.0 μB, which isn't counted, since a carrier is in a band or a wide orbital there, which gains too much by exchange with itself in so small a cell. At a charge of −1 it found a state 0.74 eV lower, with a net moment of 2.0 μB, which isn't counted, since a carrier is in a band or a wide orbital there, which gains too much by exchange with itself in so small a cell. At a charge of −3 it found a state 0.38 eV lower, with a net moment of 2.0 μB, which isn't counted, since a carrier is in a band or a wide orbital there, which gains too much by exchange with itself in so small a cell.", "With r²SCAN+rVV10, VASP also relaxed the states that are stable or nearly so in a larger supercell, of 100 atoms whose images lie 15.1 Å apart, and corrected them likewise. That changed their energies by +0.14 eV at +2, +0.19 eV at +1 and +0.04 eV at 0. In that cell they and the perfect crystal were last relaxed with four k-points in place of one, which by itself changed their energies by up to 0.03 eV, except that a state with a trapped or a widely spread carrier kept one, and takes that change from a state without it. HSE06 wasn't run in that cell, and its energies at those charges are given the same changes. Any other charge takes the change of the nearest one that was repeated.", "The defect is neutral at every Fermi level, with no level found in the gap. No positive state was found to be stable in the gap (though the crossing (+1/0) lies only 0.15 eV inside the valence band). No negative state was found to be stable in the gap.", "Counting from the valence-band top, the study from r²SCAN+rVV10's energies, in HSE06's gap of 0.60 eV on r²SCAN's structure, has no level in the gap.", "At a charge of 0, with three unpaired electrons and 83% of the atoms' spin on one Mo, it has 6 Te at 2.83 to 2.87 Å, where Bi had 6 Te at 3.06 to 3.22 Å, and lies 0.3 Å off the site.", "The defect's own relaxation in HSE06 gained 0.06 eV at +3, 0.03 eV at +2, 0.01 eV at +1, 0.01 eV at 0, 0.05 eV at −1 and 0.03 eV at −3.", "Where Mo has a partly filled d or f shell, its levels are less sure, since its starting structures and spins come from semilocal functionals, and a hybrid too can misplace such a shell."], "on DD-RSH-CAM": ["Our DFT code then relaxed the perfect cell and eight of the defect's structures in DD-RSH-CAM, on the same lattice but without dispersion forces. The perfect cell's atoms moved by up to 0.02 Å, which gained 0.00 eV, and the defect's structures were given the same moves beforehand. The valence-band top and the gap of 0.47 eV are DD-RSH-CAM's by our DFT code for the crystal's own cell, whose atoms were relaxed likewise, but on a k-mesh and with its symmetry kept. That widened the gap by 0.01 eV. DD-RSH-CAM's share of exact exchange falls from 100% at short range to 3% at long range, which is the inverse of the crystal's electronic permittivity, and is half way between at 0.4 Å.", "At each structure's end our DFT code searched for a lower electronic state, with the net spin free. The atoms were held in that search, so it can miss a state that is lower only once they have moved. At a charge of +3 it found a state 0.21 eV lower, with a net moment of 2.0 μB, which isn't counted, since a carrier is in a band or a wide orbital there, which gains too much by exchange with itself in so small a cell. At a charge of −1 it found a state 0.87 eV lower, with a net moment of 2.0 μB, which isn't counted, since a carrier is in a band or a wide orbital there, which gains too much by exchange with itself in so small a cell. At a charge of −3 it found a state 0.51 eV lower, with a net moment of 2.0 μB, which isn't counted, since a carrier is in a band or a wide orbital there, which gains too much by exchange with itself in so small a cell.", "With r²SCAN+rVV10, VASP also relaxed the states that are stable or nearly so in a larger supercell, of 100 atoms whose images lie 15.1 Å apart, and corrected them likewise. That changed their energies by +0.14 eV at +2, +0.19 eV at +1 and +0.04 eV at 0. In that cell they and the perfect crystal were last relaxed with four k-points in place of one, which by itself changed their energies by up to 0.03 eV, except that a state with a trapped or a widely spread carrier kept one, and takes that change from a state without it. DD-RSH-CAM wasn't run in that cell, and its energies at those charges are given the same changes. Any other charge takes the change of the nearest one that was repeated.", "The defect is neutral at every Fermi level, with no level found in the gap. No positive state was found to be stable in the gap (though the crossing (+3/0) lies only 0.39 eV inside the valence band). No negative state was found to be stable in the gap.", "Counting from the valence-band top, the study from r²SCAN+rVV10's energies, in HSE06's gap of 0.6 eV, has no level in the gap.", "At a charge of 0, with three unpaired electrons and 84% of the atoms' spin on one Mo, it has 6 Te at 2.83 to 2.88 Å, where Bi had 6 Te at 3.06 to 3.23 Å, and lies 0.3 Å off the site.", "In DD-RSH-CAM some of the charge is in a band at a charge of +2 and +1, so those are left out.", "The defect's own relaxation in DD-RSH-CAM gained 0.06 eV at +3, 0.01 eV at 0, 0.04 eV at −1 and 0.02 eV at −3.", "Where Mo has a partly filled d or f shell, its levels are less sure, since its starting structures and spins come from semilocal functionals, and a hybrid too can misplace such a shell."]}, "run_times": ["HSE06 single point, with a search for lower states, in our DFT code (50 atoms): 13 s on one H100.", "HSE06 relaxation, with a search for lower states, in our DFT code, 9 runs (50 atoms): 161 to 1,753 s each on 8 vCPUs (AMD EPYC, Intel Xeon).", "HSE06 band edges of the host in our DFT code (10 atoms): 12 s on 16 vCPUs (AMD EPYC).", "HSE06 relaxation of the host's own cell in our DFT code (10 atoms): 47 s on 8 vCPUs (AMD EPYC).", "HSE06 band edges of the host in our DFT code (10 atoms): 24 s on 8 vCPUs (AMD EPYC).", "DD-RSH-CAM single point, with a search for lower states, in our DFT code (50 atoms): 219 s on 8 vCPUs (AMD EPYC).", "DD-RSH-CAM relaxation, with a search for lower states, in our DFT code, 9 runs (50 atoms): 155 to 1,493 s each on 8 vCPUs (AMD EPYC, Intel Xeon).", "DD-RSH-CAM band edges of the host in our DFT code (10 atoms): 14 s on 16 vCPUs (AMD EPYC).", "DD-RSH-CAM relaxation of the host's own cell in our DFT code (10 atoms): 58 s on 8 vCPUs (AMD EPYC).", "DD-RSH-CAM band edges of the host in our DFT code (10 atoms): 74 s on 8 vCPUs (Intel Xeon).", "HSE06 single point of a reference in our DFT code, 2 runs (1 to 2 atoms): 11 to 16 s each on 8 vCPUs (AMD EPYC).", "r²SCAN+rVV10 single point, with a search for lower states, in our DFT code, 2 runs (50 atoms): 82 to 186 s each on 8 vCPUs (Intel Xeon).", "r²SCAN+rVV10 single point of a reference in our DFT code, 2 runs (1 to 2 atoms): 4 to 14 s each on 8 vCPUs (AMD EPYC, Intel Xeon)."]}